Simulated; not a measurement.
{"formula": "MgZr5N6", "space_group": "C2/m", "property": "dilute substitutional solute", "of": {"solute": "Al"}, "method": {"name": "r²SCAN supercell, relaxed in a fixed cell and corrected for its strain", "program": "dft", "known_error": "In pure non-magnetic metals, plain r²SCAN missed 22 measured heats of solution by 0.13 eV on average and up to 0.5, 32 changes of volume by 0.6 Å³ and up to 3.8, with transition metals' the worst, and 18 bindings with a vacancy by 0.07 eV and up to 0.2, and all three heats at saturation were 0.3 to 0.7 eV too high; no compound was checked."}, "notes": ["One atom of Al took the place of one of Mg or Zr or N in a supercell of 72 atoms that repeats every 9.7 Å, and the atoms were relaxed in the fixed cell. Each of six unlike sites was calculated.", "An element's sites are numbered in the order in which the structure lists them."], "structure": {"cell": {"a": 5.576, "b": 9.67, "c": 5.575, "beta": 109.55}, "sites": [["Mg", "2a", 0, 0, 0], ["Zr", "2d", 0, 0.5, 0.5], ["Zr", "4g", 0, 0.3342, 0], ["Zr", "4h", 0, 0.1628, 0.5], ["N", "4i", 0.2463, 0, 0.7557], ["N", "8j", 0.2479, 0.1648, 0.2499]], "relaxed_in": "r²SCAN", "starting_structure": "a calculated one from the Alexandria database"}, "values": {"replaces": "Mg", "heat_of_solution_from_its_element_eV": -0.61, "chemical_potential_of_the_replaced_atom_for_that_heat_from_its_element_eV": -1.76, "heat_of_solution_at_saturation_eV": 1.62, "change_of_volume_Å3_per_solute_atom": -3.3}, "ground_state": {"method": "r²SCAN", "program": "dft", "energy_above_hull_meV_per_atom": 17, "magnetic_order": "none"}, "notes_on_the_results": {"notes": ["Its heat of solution on Mg is −0.61 eV, counted from fcc Al (space group Fm-3m), so dissolving it gives off heat. That is for the growth of the host that favours the solute most, with a chemical potential, counted from the element at 0 K, of −1.76 eV for Mg, in equilibrium with N₂ gas at 1000 K and 1 bar, solid ZrN from our own calculations and solid MgZr₃N₄ from our own calculations. The heat would be −0.59 eV on Zr1, −0.54 eV on Zr3, −0.35 eV on Zr2, 5.81 eV on N2 and 5.88 eV on N1, in the growth that favours each. So those differences needn't be site preferences. The Al prefers the site of Mg to that of Zr1 by 0.03 eV where the host is grown poorest in Mg or Zr or N. At saturation the heat on Mg is 1.62 eV, with chemical potentials, counted from the elements at 0 K, of −0.48 eV for Al and 0.00 eV for Mg, in equilibrium with solid ZrN from our own calculations, solid MgZr₃N₄ from our own calculations and solid AlN from the Materials Project. That heat depends on how stable solid ZrN and solid MgZr₃N₄ really are, for which only a predicted structure was used. The higher the heat at saturation, the less dissolves.", "With the Al on Mg, relaxing moves the nearest atoms: 6 N by 0.11 Å inwards. The Al stays on the site, and as nearest neighbours has 6 N at 2.12 to 2.15 Å. By the cell's stress and the host's bulk modulus, each atom of Al would shrink the crystal by 3.3 Å³, or 28% of a mean atom's volume. This state has no moments, and no run started with one on the solute.", "On Zr1 the Al would change the volume by −5.8 Å³, and has 6 N at 2.15 to 2.18 Å. On Zr3 it would change the volume by −5.9 Å³, and has 6 N at 2.13 to 2.19 Å. On Zr2 it would change the volume by −6.0 Å³, and has 6 N at 2.15 to 2.18 Å. On N2 it would change the volume by +15.7 Å³, and has 1 Mg at 2.38 Å and 5 Zr at 2.45 to 2.52 Å.", "No site between the atoms was calculated. Each cell was relaxed again after the Al had been pushed 0.3 Å off its place, so that no symmetry could hold it. That gained no more than 0.02 eV. A lower form may still have been missed. Zero-point motion and the entropy of vibrations are left out."]}, "run_times": {"this_property": ["Choice of a supercell: 3 s on 16 vCPUs (Intel Xeon).", "r²SCAN single point, 3 runs (12 atoms, 1,080 k-points): 80 s to 1.8 min each on 4 vCPUs, summing to 4.5 min.", "r²SCAN single point, 12 runs (72 atoms): from 23 s (24 k-points, spin-polarised) to 6.0 min (180 k-points) on 16 vCPUs, summing to 30 min.", "r²SCAN relaxation in a fixed cell, 18 runs (72 atoms, 24 k-points): from 26 s (5 steps) to 2.5 min (6 steps) on 16 vCPUs, summing to 21 min.", "Together these used 14 vCPU-hours.", "Its runs, timed or not, include those on the perfect crystal, but not any shared ones behind its elements' energies and its competing phases."]}}